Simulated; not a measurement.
{"series": "on several surfaces: first Al(iBu)₃ binds at X–H and loses iBu as isobutane; and in this step H₂O replaces the grafted group's iBu with OH, releasing isobutane", "what_changes": "the surface", "about": "These values are gathered from the members' own records, and the series may have further members that aren't given here. A pair of members is compared in the methods that have both. The methods disagree on it if two put it in opposite orders, each by more than any stated margin, and it's otherwise too close to tell if one is within that margin. Signs are counted likewise. A percentage is null where the mean size is within the margin. Agreement between methods doesn't show that they're right.", "quantities": [{"quantity": "the barrier from the lowest earlier minimum on the surface to the saddle, in eV", "methods_and_checks": [{"for": ["hydroxylated α-Al₂O₃(0001), with 15.3 bridging OH per nm²"], "about": "Plane-wave PAW DFT on slabs in VASP 6.6.1, with no zero-point terms. A learned potential proposed the structures, r²SCAN+rVV10 converged them, and any other method is a single point on those. This sort of step missed our check against measurements. Against 4 measured apparent activation energies, of silanes with silica's OH and of water with Al–CH₃, with zero-point terms added, r²SCAN+rVV10 was off by 0.27 eV on average (31% of their mean size), and too low in 2. On the same structures the error was 0.26 eV (30%) in HSE06-D3(BJ), 0.28 eV (33%) in rev-vdW-DF2, 0.48 eV (56%) in RPBE. Of 5 differences over 0.3 eV between those cases, r²SCAN+rVV10 had the right sign in 3, and was off by 0.45 eV (55%) on average. One reference was measured in supercritical CO₂, and one is our slope through two measured rates. No barrier of a metal precursor, or on a nitride, was checked. As a rough test of energies, one molecule's ligand exchanges in r²SCAN+rVV10 released this share of a whole cycle's measured heat, which includes the film's condensation: 72% for Al₂O₃. These checks, and any counts of repeated searches, are from calculations in our DFT code, another code. On our DFT code's structures for 81 cases, VASP's barriers and energies differed from that code's by a mean 0.016 eV in r²SCAN+rVV10 (1.4% of their mean size), by 0.009 eV or less in HSE06-D3(BJ) and RPBE (under 1%), and by 0.031 eV in rev-vdW-DF2 (3%). In the 38 quickest of 64 cases that were repeated whole, r²SCAN+rVV10's values differed by a median 0.013 eV (1%). But three of those searches ended with another path or site, and had values up to fourfold, or 1.5 eV, apart. RPBE has no dispersion term, so can put a state that dispersion binds, as it does a large adsorbed molecule, far too high. The methods' agreement is therefore also counted without it."}, {"for": ["α-cristobalite SiO₂(101) with 4.9 single silanols per nm²"], "about": "Plane-wave PAW DFT on slabs in VASP 6.6.1, with no zero-point terms. A learned potential proposed the structures, r²SCAN+rVV10 converged them, and any other method is a single point on those. This sort of step missed our check against measurements. Against 4 measured apparent activation energies, of silanes with silica's OH and of water with Al–CH₃, with zero-point terms added, r²SCAN+rVV10 was off by 0.27 eV on average (31% of their mean size), and too low in 2. On the same structures the error was 0.26 eV (30%) in HSE06-D3(BJ), 0.28 eV (33%) in rev-vdW-DF2, 0.48 eV (56%) in RPBE. Of 5 differences over 0.3 eV between those cases, r²SCAN+rVV10 had the right sign in 3, and was off by 0.45 eV (55%) on average. One reference was measured in supercritical CO₂, and one is our slope through two measured rates. No barrier of a metal precursor, or on a nitride, was checked. As a rough test of energies, one molecule's ligand exchanges in r²SCAN+rVV10 released this share of a whole cycle's measured heat, which includes the film's condensation: 72% for Al₂O₃. These checks, and any counts of repeated searches, are from calculations in our DFT code, another code. On our DFT code's structures for 81 cases, VASP's barriers and energies differed from that code's by a mean 0.016 eV in r²SCAN+rVV10 (1.4% of their mean size), by 0.009 eV or less in HSE06-D3(BJ) and RPBE (under 1%), and by 0.031 eV in rev-vdW-DF2 (3%). In the 38 quickest of 64 cases that were repeated whole, r²SCAN+rVV10's values differed by a median 0.013 eV (1%). But three of those searches ended with another path or site, and had values up to fourfold, or 1.5 eV, apart. RPBE has no dispersion term, so can put a state that dispersion binds, as it does a large adsorbed molecule, far too high. The methods' agreement is therefore also counted without it. A value “on a cluster” is a hybrid's on the slab, corrected to the named method on a cluster that is cut from it, and so isn't independent of that hybrid's."}], "members": [{"member": "hydroxylated α-Al₂O₃(0001), with 15.3 bridging OH per nm²", "r²SCAN+rVV10": 0.79, "HSE06-D3(BJ)": 0.91, "rev-vdW-DF2": 0.81, "RPBE": 0.75}, {"member": "α-cristobalite SiO₂(101) with 4.9 single silanols per nm²", "r²SCAN+rVV10": 0.6, "CCSD(T) on a cluster": 0.88, "HSE06-D3(BJ)": 0.73, "rev-vdW-DF2": 0.56, "RPBE": 0.72, "ωB97M-V on a cluster": 0.85}], "agreement": {"margin": 0.03, "all methods but RPBE and CCSD(T) on a cluster and ωB97M-V on a cluster": {"on_each_member's_sign": {"agree": 2, "disagree": 0}, "on_each_pair's_order": {"agree": 1, "disagree": 0}}, "all methods": {"on_each_member's_sign": {"agree": 2, "disagree": 0}, "on_each_pair's_order": {"agree": 0, "disagree": 0, "too_close_to_tell": 1}}, "HSE06-D3(BJ) against r²SCAN+rVV10": {"on_each_member's_sign": {"agree": 2, "disagree": 0}, "on_each_pair's_order": {"agree": 1, "disagree": 0}, "mean_difference": 0.125, "mean_absolute_difference_as_percent_of_the_mean_size": 18.0, "mean_absolute_difference_in_changes_between_members_as_percent_of_their_mean_size": 5.3}, "rev-vdW-DF2 against r²SCAN+rVV10": {"on_each_member's_sign": {"agree": 2, "disagree": 0}, "on_each_pair's_order": {"agree": 1, "disagree": 0}, "mean_difference": -0.01, "mean_absolute_difference_as_percent_of_the_mean_size": 4.3, "mean_absolute_difference_in_changes_between_members_as_percent_of_their_mean_size": 31.6}, "RPBE against r²SCAN+rVV10": {"on_each_member's_sign": {"agree": 2, "disagree": 0}, "on_each_pair's_order": {"agree": 0, "disagree": 0, "too_close_to_tell": 1}, "mean_difference": 0.04, "mean_absolute_difference_as_percent_of_the_mean_size": 11.5, "mean_absolute_difference_in_changes_between_members_as_percent_of_their_mean_size": 84.2}}}, {"quantity": "the largest rise on the whole way from the reactants to the products, any desorption included, in eV", "methods_and_checks": [{"for": ["hydroxylated α-Al₂O₃(0001), with 15.3 bridging OH per nm²"], "about": "Plane-wave PAW DFT on slabs in VASP 6.6.1, with no zero-point terms. A learned potential proposed the structures, r²SCAN+rVV10 converged them, and any other method is a single point on those. This sort of step missed our check against measurements. Against 4 measured apparent activation energies, of silanes with silica's OH and of water with Al–CH₃, with zero-point terms added, r²SCAN+rVV10 was off by 0.27 eV on average (31% of their mean size), and too low in 2. On the same structures the error was 0.26 eV (30%) in HSE06-D3(BJ), 0.28 eV (33%) in rev-vdW-DF2, 0.48 eV (56%) in RPBE. Of 5 differences over 0.3 eV between those cases, r²SCAN+rVV10 had the right sign in 3, and was off by 0.45 eV (55%) on average. One reference was measured in supercritical CO₂, and one is our slope through two measured rates. No barrier of a metal precursor, or on a nitride, was checked. As a rough test of energies, one molecule's ligand exchanges in r²SCAN+rVV10 released this share of a whole cycle's measured heat, which includes the film's condensation: 72% for Al₂O₃. These checks, and any counts of repeated searches, are from calculations in our DFT code, another code. On our DFT code's structures for 81 cases, VASP's barriers and energies differed from that code's by a mean 0.016 eV in r²SCAN+rVV10 (1.4% of their mean size), by 0.009 eV or less in HSE06-D3(BJ) and RPBE (under 1%), and by 0.031 eV in rev-vdW-DF2 (3%). In the 38 quickest of 64 cases that were repeated whole, r²SCAN+rVV10's values differed by a median 0.013 eV (1%). But three of those searches ended with another path or site, and had values up to fourfold, or 1.5 eV, apart. RPBE has no dispersion term, so can put a state that dispersion binds, as it does a large adsorbed molecule, far too high. The methods' agreement is therefore also counted without it."}, {"for": ["α-cristobalite SiO₂(101) with 4.9 single silanols per nm²"], "about": "Plane-wave PAW DFT on slabs in VASP 6.6.1, with no zero-point terms. A learned potential proposed the structures, r²SCAN+rVV10 converged them, and any other method is a single point on those. This sort of step missed our check against measurements. Against 4 measured apparent activation energies, of silanes with silica's OH and of water with Al–CH₃, with zero-point terms added, r²SCAN+rVV10 was off by 0.27 eV on average (31% of their mean size), and too low in 2. On the same structures the error was 0.26 eV (30%) in HSE06-D3(BJ), 0.28 eV (33%) in rev-vdW-DF2, 0.48 eV (56%) in RPBE. Of 5 differences over 0.3 eV between those cases, r²SCAN+rVV10 had the right sign in 3, and was off by 0.45 eV (55%) on average. One reference was measured in supercritical CO₂, and one is our slope through two measured rates. No barrier of a metal precursor, or on a nitride, was checked. As a rough test of energies, one molecule's ligand exchanges in r²SCAN+rVV10 released this share of a whole cycle's measured heat, which includes the film's condensation: 72% for Al₂O₃. These checks, and any counts of repeated searches, are from calculations in our DFT code, another code. On our DFT code's structures for 81 cases, VASP's barriers and energies differed from that code's by a mean 0.016 eV in r²SCAN+rVV10 (1.4% of their mean size), by 0.009 eV or less in HSE06-D3(BJ) and RPBE (under 1%), and by 0.031 eV in rev-vdW-DF2 (3%). In the 38 quickest of 64 cases that were repeated whole, r²SCAN+rVV10's values differed by a median 0.013 eV (1%). But three of those searches ended with another path or site, and had values up to fourfold, or 1.5 eV, apart. RPBE has no dispersion term, so can put a state that dispersion binds, as it does a large adsorbed molecule, far too high. The methods' agreement is therefore also counted without it. A value “on a cluster” is a hybrid's on the slab, corrected to the named method on a cluster that is cut from it, and so isn't independent of that hybrid's."}], "members": [{"member": "hydroxylated α-Al₂O₃(0001), with 15.3 bridging OH per nm²", "r²SCAN+rVV10": 0.79, "HSE06-D3(BJ)": 0.91, "rev-vdW-DF2": 0.81, "RPBE": 0.75}, {"member": "α-cristobalite SiO₂(101) with 4.9 single silanols per nm²", "r²SCAN+rVV10": 0.6, "CCSD(T) on a cluster": 0.88, "HSE06-D3(BJ)": 0.73, "rev-vdW-DF2": 0.56, "RPBE": 0.72, "ωB97M-V on a cluster": 0.85}], "agreement": {"margin": 0.03, "all methods but RPBE and CCSD(T) on a cluster and ωB97M-V on a cluster": {"on_each_member's_sign": {"agree": 2, "disagree": 0}, "on_each_pair's_order": {"agree": 1, "disagree": 0}}, "all methods": {"on_each_member's_sign": {"agree": 2, "disagree": 0}, "on_each_pair's_order": {"agree": 0, "disagree": 0, "too_close_to_tell": 1}}, "HSE06-D3(BJ) against r²SCAN+rVV10": {"on_each_member's_sign": {"agree": 2, "disagree": 0}, "on_each_pair's_order": {"agree": 1, "disagree": 0}, "mean_difference": 0.125, "mean_absolute_difference_as_percent_of_the_mean_size": 18.0, "mean_absolute_difference_in_changes_between_members_as_percent_of_their_mean_size": 5.3}, "rev-vdW-DF2 against r²SCAN+rVV10": {"on_each_member's_sign": {"agree": 2, "disagree": 0}, "on_each_pair's_order": {"agree": 1, "disagree": 0}, "mean_difference": -0.01, "mean_absolute_difference_as_percent_of_the_mean_size": 4.3, "mean_absolute_difference_in_changes_between_members_as_percent_of_their_mean_size": 31.6}, "RPBE against r²SCAN+rVV10": {"on_each_member's_sign": {"agree": 2, "disagree": 0}, "on_each_pair's_order": {"agree": 0, "disagree": 0, "too_close_to_tell": 1}, "mean_difference": 0.04, "mean_absolute_difference_as_percent_of_the_mean_size": 11.5, "mean_absolute_difference_in_changes_between_members_as_percent_of_their_mean_size": 84.2}}}, {"quantity": "the saddle's energy from the gas, in eV", "methods_and_checks": [{"for": ["hydroxylated α-Al₂O₃(0001), with 15.3 bridging OH per nm²"], "about": "Plane-wave PAW DFT on slabs in VASP 6.6.1, with no zero-point terms. A learned potential proposed the structures, r²SCAN+rVV10 converged them, and any other method is a single point on those. This sort of step missed our check against measurements. Against 4 measured apparent activation energies, of silanes with silica's OH and of water with Al–CH₃, with zero-point terms added, r²SCAN+rVV10 was off by 0.27 eV on average (31% of their mean size), and too low in 2. On the same structures the error was 0.26 eV (30%) in HSE06-D3(BJ), 0.28 eV (33%) in rev-vdW-DF2, 0.48 eV (56%) in RPBE. Of 5 differences over 0.3 eV between those cases, r²SCAN+rVV10 had the right sign in 3, and was off by 0.45 eV (55%) on average. One reference was measured in supercritical CO₂, and one is our slope through two measured rates. No barrier of a metal precursor, or on a nitride, was checked. As a rough test of energies, one molecule's ligand exchanges in r²SCAN+rVV10 released this share of a whole cycle's measured heat, which includes the film's condensation: 72% for Al₂O₃. These checks, and any counts of repeated searches, are from calculations in our DFT code, another code. On our DFT code's structures for 81 cases, VASP's barriers and energies differed from that code's by a mean 0.016 eV in r²SCAN+rVV10 (1.4% of their mean size), by 0.009 eV or less in HSE06-D3(BJ) and RPBE (under 1%), and by 0.031 eV in rev-vdW-DF2 (3%). In the 38 quickest of 64 cases that were repeated whole, r²SCAN+rVV10's values differed by a median 0.013 eV (1%). But three of those searches ended with another path or site, and had values up to fourfold, or 1.5 eV, apart. RPBE has no dispersion term, so can put a state that dispersion binds, as it does a large adsorbed molecule, far too high. The methods' agreement is therefore also counted without it."}, {"for": ["α-cristobalite SiO₂(101) with 4.9 single silanols per nm²"], "about": "Plane-wave PAW DFT on slabs in VASP 6.6.1, with no zero-point terms. A learned potential proposed the structures, r²SCAN+rVV10 converged them, and any other method is a single point on those. This sort of step missed our check against measurements. Against 4 measured apparent activation energies, of silanes with silica's OH and of water with Al–CH₃, with zero-point terms added, r²SCAN+rVV10 was off by 0.27 eV on average (31% of their mean size), and too low in 2. On the same structures the error was 0.26 eV (30%) in HSE06-D3(BJ), 0.28 eV (33%) in rev-vdW-DF2, 0.48 eV (56%) in RPBE. Of 5 differences over 0.3 eV between those cases, r²SCAN+rVV10 had the right sign in 3, and was off by 0.45 eV (55%) on average. One reference was measured in supercritical CO₂, and one is our slope through two measured rates. No barrier of a metal precursor, or on a nitride, was checked. As a rough test of energies, one molecule's ligand exchanges in r²SCAN+rVV10 released this share of a whole cycle's measured heat, which includes the film's condensation: 72% for Al₂O₃. These checks, and any counts of repeated searches, are from calculations in our DFT code, another code. On our DFT code's structures for 81 cases, VASP's barriers and energies differed from that code's by a mean 0.016 eV in r²SCAN+rVV10 (1.4% of their mean size), by 0.009 eV or less in HSE06-D3(BJ) and RPBE (under 1%), and by 0.031 eV in rev-vdW-DF2 (3%). In the 38 quickest of 64 cases that were repeated whole, r²SCAN+rVV10's values differed by a median 0.013 eV (1%). But three of those searches ended with another path or site, and had values up to fourfold, or 1.5 eV, apart. RPBE has no dispersion term, so can put a state that dispersion binds, as it does a large adsorbed molecule, far too high. The methods' agreement is therefore also counted without it. A value “on a cluster” is a hybrid's on the slab, corrected to the named method on a cluster that is cut from it, and so isn't independent of that hybrid's."}], "members": [{"member": "hydroxylated α-Al₂O₃(0001), with 15.3 bridging OH per nm²", "r²SCAN+rVV10": 0.04, "HSE06-D3(BJ)": 0.23, "rev-vdW-DF2": 0.13, "RPBE": 0.51}, {"member": "α-cristobalite SiO₂(101) with 4.9 single silanols per nm²", "r²SCAN+rVV10": -0.37, "CCSD(T) on a cluster": 0.0, "HSE06-D3(BJ)": -0.2, "rev-vdW-DF2": -0.28, "RPBE": 0.17, "ωB97M-V on a cluster": -0.04}], "agreement": {"margin": 0.03, "all methods but RPBE and CCSD(T) on a cluster and ωB97M-V on a cluster": {"on_each_member's_sign": {"agree": 2, "disagree": 0}, "on_each_pair's_order": {"agree": 1, "disagree": 0}}, "all methods": {"on_each_member's_sign": {"agree": 1, "disagree": 1}, "on_each_pair's_order": {"agree": 1, "disagree": 0}}, "HSE06-D3(BJ) against r²SCAN+rVV10": {"on_each_member's_sign": {"agree": 2, "disagree": 0}, "on_each_pair's_order": {"agree": 1, "disagree": 0}, "mean_difference": 0.18, "mean_absolute_difference_as_percent_of_the_mean_size": 87.8, "mean_absolute_difference_in_changes_between_members_as_percent_of_their_mean_size": 4.9}, "rev-vdW-DF2 against r²SCAN+rVV10": {"on_each_member's_sign": {"agree": 2, "disagree": 0}, "on_each_pair's_order": {"agree": 1, "disagree": 0}, "mean_difference": 0.09, "mean_absolute_difference_as_percent_of_the_mean_size": 43.9, "mean_absolute_difference_in_changes_between_members_as_percent_of_their_mean_size": 0.0}, "RPBE against r²SCAN+rVV10": {"on_each_member's_sign": {"agree": 1, "disagree": 1}, "on_each_pair's_order": {"agree": 1, "disagree": 0}, "mean_difference": 0.505, "mean_absolute_difference_as_percent_of_the_mean_size": 246.3, "mean_absolute_difference_in_changes_between_members_as_percent_of_their_mean_size": 17.1}}}, {"quantity": "the adsorption energy, in eV", "methods_and_checks": [{"for": ["hydroxylated α-Al₂O₃(0001), with 15.3 bridging OH per nm²"], "about": "Plane-wave PAW DFT on slabs in VASP 6.6.1, with no zero-point terms. A learned potential proposed the structures, r²SCAN+rVV10 converged them, and any other method is a single point on those. This sort of step missed our check against measurements. Against 4 measured apparent activation energies, of silanes with silica's OH and of water with Al–CH₃, with zero-point terms added, r²SCAN+rVV10 was off by 0.27 eV on average (31% of their mean size), and too low in 2. On the same structures the error was 0.26 eV (30%) in HSE06-D3(BJ), 0.28 eV (33%) in rev-vdW-DF2, 0.48 eV (56%) in RPBE. Of 5 differences over 0.3 eV between those cases, r²SCAN+rVV10 had the right sign in 3, and was off by 0.45 eV (55%) on average. One reference was measured in supercritical CO₂, and one is our slope through two measured rates. No barrier of a metal precursor, or on a nitride, was checked. As a rough test of energies, one molecule's ligand exchanges in r²SCAN+rVV10 released this share of a whole cycle's measured heat, which includes the film's condensation: 72% for Al₂O₃. These checks, and any counts of repeated searches, are from calculations in our DFT code, another code. On our DFT code's structures for 81 cases, VASP's barriers and energies differed from that code's by a mean 0.016 eV in r²SCAN+rVV10 (1.4% of their mean size), by 0.009 eV or less in HSE06-D3(BJ) and RPBE (under 1%), and by 0.031 eV in rev-vdW-DF2 (3%). In the 38 quickest of 64 cases that were repeated whole, r²SCAN+rVV10's values differed by a median 0.013 eV (1%). But three of those searches ended with another path or site, and had values up to fourfold, or 1.5 eV, apart. RPBE has no dispersion term, so can put a state that dispersion binds, as it does a large adsorbed molecule, far too high. The methods' agreement is therefore also counted without it."}, {"for": ["α-cristobalite SiO₂(101) with 4.9 single silanols per nm²"], "about": "Plane-wave PAW DFT on slabs in VASP 6.6.1, with no zero-point terms. A learned potential proposed the structures, r²SCAN+rVV10 converged them, and any other method is a single point on those. This sort of step missed our check against measurements. Against 4 measured apparent activation energies, of silanes with silica's OH and of water with Al–CH₃, with zero-point terms added, r²SCAN+rVV10 was off by 0.27 eV on average (31% of their mean size), and too low in 2. On the same structures the error was 0.26 eV (30%) in HSE06-D3(BJ), 0.28 eV (33%) in rev-vdW-DF2, 0.48 eV (56%) in RPBE. Of 5 differences over 0.3 eV between those cases, r²SCAN+rVV10 had the right sign in 3, and was off by 0.45 eV (55%) on average. One reference was measured in supercritical CO₂, and one is our slope through two measured rates. No barrier of a metal precursor, or on a nitride, was checked. As a rough test of energies, one molecule's ligand exchanges in r²SCAN+rVV10 released this share of a whole cycle's measured heat, which includes the film's condensation: 72% for Al₂O₃. These checks, and any counts of repeated searches, are from calculations in our DFT code, another code. On our DFT code's structures for 81 cases, VASP's barriers and energies differed from that code's by a mean 0.016 eV in r²SCAN+rVV10 (1.4% of their mean size), by 0.009 eV or less in HSE06-D3(BJ) and RPBE (under 1%), and by 0.031 eV in rev-vdW-DF2 (3%). In the 38 quickest of 64 cases that were repeated whole, r²SCAN+rVV10's values differed by a median 0.013 eV (1%). But three of those searches ended with another path or site, and had values up to fourfold, or 1.5 eV, apart. RPBE has no dispersion term, so can put a state that dispersion binds, as it does a large adsorbed molecule, far too high. The methods' agreement is therefore also counted without it. A value “on a cluster” is a hybrid's on the slab, corrected to the named method on a cluster that is cut from it, and so isn't independent of that hybrid's."}], "members": [{"member": "hydroxylated α-Al₂O₃(0001), with 15.3 bridging OH per nm²", "r²SCAN+rVV10": -0.75, "HSE06-D3(BJ)": -0.68, "rev-vdW-DF2": -0.68, "RPBE": -0.24}, {"member": "α-cristobalite SiO₂(101) with 4.9 single silanols per nm²", "note": "In its adsorbed state a bond of the surface's own has already changed.", "r²SCAN+rVV10": -0.97, "CCSD(T) on a cluster": -0.88, "HSE06-D3(BJ)": -0.93, "rev-vdW-DF2": -0.84, "RPBE": -0.55, "ωB97M-V on a cluster": -0.88}], "agreement": {"margin": 0.03, "all methods but RPBE and CCSD(T) on a cluster and ωB97M-V on a cluster": {"on_each_member's_sign": {"agree": 2, "disagree": 0}, "on_each_pair's_order": {"agree": 1, "disagree": 0}}, "all methods": {"on_each_member's_sign": {"agree": 2, "disagree": 0}, "on_each_pair's_order": {"agree": 1, "disagree": 0}}, "HSE06-D3(BJ) against r²SCAN+rVV10": {"on_each_member's_sign": {"agree": 2, "disagree": 0}, "on_each_pair's_order": {"agree": 1, "disagree": 0}, "mean_difference": 0.055, "mean_absolute_difference_as_percent_of_the_mean_size": 6.4, "mean_absolute_difference_in_changes_between_members_as_percent_of_their_mean_size": 13.6}, "rev-vdW-DF2 against r²SCAN+rVV10": {"on_each_member's_sign": {"agree": 2, "disagree": 0}, "on_each_pair's_order": {"agree": 1, "disagree": 0}, "mean_difference": 0.1, "mean_absolute_difference_as_percent_of_the_mean_size": 11.6, "mean_absolute_difference_in_changes_between_members_as_percent_of_their_mean_size": 27.3}, "RPBE against r²SCAN+rVV10": {"on_each_member's_sign": {"agree": 2, "disagree": 0}, "on_each_pair's_order": {"agree": 1, "disagree": 0}, "mean_difference": 0.465, "mean_absolute_difference_as_percent_of_the_mean_size": 54.1, "mean_absolute_difference_in_changes_between_members_as_percent_of_their_mean_size": 40.9}}}, {"quantity": "the reaction energy, in eV", "methods_and_checks": [{"for": ["hydroxylated α-Al₂O₃(0001), with 15.3 bridging OH per nm²"], "about": "Plane-wave PAW DFT on slabs in VASP 6.6.1, with no zero-point terms. A learned potential proposed the structures, r²SCAN+rVV10 converged them, and any other method is a single point on those. This sort of step missed our check against measurements. Against 4 measured apparent activation energies, of silanes with silica's OH and of water with Al–CH₃, with zero-point terms added, r²SCAN+rVV10 was off by 0.27 eV on average (31% of their mean size), and too low in 2. On the same structures the error was 0.26 eV (30%) in HSE06-D3(BJ), 0.28 eV (33%) in rev-vdW-DF2, 0.48 eV (56%) in RPBE. Of 5 differences over 0.3 eV between those cases, r²SCAN+rVV10 had the right sign in 3, and was off by 0.45 eV (55%) on average. One reference was measured in supercritical CO₂, and one is our slope through two measured rates. No barrier of a metal precursor, or on a nitride, was checked. As a rough test of energies, one molecule's ligand exchanges in r²SCAN+rVV10 released this share of a whole cycle's measured heat, which includes the film's condensation: 72% for Al₂O₃. These checks, and any counts of repeated searches, are from calculations in our DFT code, another code. On our DFT code's structures for 81 cases, VASP's barriers and energies differed from that code's by a mean 0.016 eV in r²SCAN+rVV10 (1.4% of their mean size), by 0.009 eV or less in HSE06-D3(BJ) and RPBE (under 1%), and by 0.031 eV in rev-vdW-DF2 (3%). In the 38 quickest of 64 cases that were repeated whole, r²SCAN+rVV10's values differed by a median 0.013 eV (1%). But three of those searches ended with another path or site, and had values up to fourfold, or 1.5 eV, apart. RPBE has no dispersion term, so can put a state that dispersion binds, as it does a large adsorbed molecule, far too high. The methods' agreement is therefore also counted without it."}, {"for": ["α-cristobalite SiO₂(101) with 4.9 single silanols per nm²"], "about": "Plane-wave PAW DFT on slabs in VASP 6.6.1, with no zero-point terms. A learned potential proposed the structures, r²SCAN+rVV10 converged them, and any other method is a single point on those. This sort of step missed our check against measurements. Against 4 measured apparent activation energies, of silanes with silica's OH and of water with Al–CH₃, with zero-point terms added, r²SCAN+rVV10 was off by 0.27 eV on average (31% of their mean size), and too low in 2. On the same structures the error was 0.26 eV (30%) in HSE06-D3(BJ), 0.28 eV (33%) in rev-vdW-DF2, 0.48 eV (56%) in RPBE. Of 5 differences over 0.3 eV between those cases, r²SCAN+rVV10 had the right sign in 3, and was off by 0.45 eV (55%) on average. One reference was measured in supercritical CO₂, and one is our slope through two measured rates. No barrier of a metal precursor, or on a nitride, was checked. As a rough test of energies, one molecule's ligand exchanges in r²SCAN+rVV10 released this share of a whole cycle's measured heat, which includes the film's condensation: 72% for Al₂O₃. These checks, and any counts of repeated searches, are from calculations in our DFT code, another code. On our DFT code's structures for 81 cases, VASP's barriers and energies differed from that code's by a mean 0.016 eV in r²SCAN+rVV10 (1.4% of their mean size), by 0.009 eV or less in HSE06-D3(BJ) and RPBE (under 1%), and by 0.031 eV in rev-vdW-DF2 (3%). In the 38 quickest of 64 cases that were repeated whole, r²SCAN+rVV10's values differed by a median 0.013 eV (1%). But three of those searches ended with another path or site, and had values up to fourfold, or 1.5 eV, apart. RPBE has no dispersion term, so can put a state that dispersion binds, as it does a large adsorbed molecule, far too high. The methods' agreement is therefore also counted without it. A value “on a cluster” is a hybrid's on the slab, corrected to the named method on a cluster that is cut from it, and so isn't independent of that hybrid's."}], "members": [{"member": "hydroxylated α-Al₂O₃(0001), with 15.3 bridging OH per nm²", "r²SCAN+rVV10": -1.77, "HSE06-D3(BJ)": -1.6, "rev-vdW-DF2": -1.69, "RPBE": -2.13}, {"member": "α-cristobalite SiO₂(101) with 4.9 single silanols per nm²", "r²SCAN+rVV10": -1.89, "HSE06-D3(BJ)": -1.75, "rev-vdW-DF2": -1.8, "RPBE": -2.03}], "agreement": {"margin": 0.03, "all methods but RPBE": {"on_each_member's_sign": {"agree": 2, "disagree": 0}, "on_each_pair's_order": {"agree": 1, "disagree": 0}}, "all methods": {"on_each_member's_sign": {"agree": 2, "disagree": 0}, "on_each_pair's_order": {"agree": 0, "disagree": 1}}, "HSE06-D3(BJ) against r²SCAN+rVV10": {"on_each_member's_sign": {"agree": 2, "disagree": 0}, "on_each_pair's_order": {"agree": 1, "disagree": 0}, "mean_difference": 0.155, "mean_absolute_difference_as_percent_of_the_mean_size": 8.5, "mean_absolute_difference_in_changes_between_members_as_percent_of_their_mean_size": 25.0}, "rev-vdW-DF2 against r²SCAN+rVV10": {"on_each_member's_sign": {"agree": 2, "disagree": 0}, "on_each_pair's_order": {"agree": 1, "disagree": 0}, "mean_difference": 0.085, "mean_absolute_difference_as_percent_of_the_mean_size": 4.6, "mean_absolute_difference_in_changes_between_members_as_percent_of_their_mean_size": 8.3}, "RPBE against r²SCAN+rVV10": {"on_each_member's_sign": {"agree": 2, "disagree": 0}, "on_each_pair's_order": {"agree": 0, "disagree": 1}, "mean_difference": -0.25, "mean_absolute_difference_as_percent_of_the_mean_size": 13.7, "mean_absolute_difference_in_changes_between_members_as_percent_of_their_mean_size": 183.3}}}]}